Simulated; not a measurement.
{"what": "Modifying a surface, as before an etch: O replaced by 2 F, on bare anatase TiO₂(101)", "coverage": "1 exchange in the cell, which is 0.9 per nm², or 1/6 for each (1×1) cell of the unreconstructed face", "series": "The coverage changes, through 1, 2, 3, 4, 6 and 9 in the cell.", "method": "Plane-wave PAW DFT in our DFT code, with a smooth cutoff centred on 570 eV, a Γ-centred 2×2 mesh, a dipole correction, and Gaussian smearing of 0.02 eV, extrapolated to zero. Slabs and gases were relaxed in r²SCAN+rVV10. RPBE, rev-vdW-DF2 and HSE06 are single points on the r²SCAN+rVV10 structures and lattice, and of those only rev-vdW-DF2 has dispersion. The cell keeps the untreated lattice, so a modified layer can be strained. Energies have no zero-point, thermal or spin–orbit terms, and none is a barrier. Each slab's energy had a search for lower electronic states, spin-polarised ones included (a lighter one in HSE06). Each gas is the lowest of a few shapes, in each functional's own lowest spin, which needn't be the measured ground state.", "starting_surface": "Ti₄₈O₉₆, over 116.0 Å². The slab was cut from the bulk crystal, with 4 corrugated layers, of which the lowest is held. Its back is bare and relaxed.", "search": "Basin hopping with short anneals, on the learned potentials PET-MAD-XS and PET-MAD-S (1.6), which have no spin, tried 5,657 structures, with the added atoms on the surface, in its bonds and beneath it. The lowest structures with other added elements were also tried here, first on a learned potential. The surface's own atoms could move, but none was added or lost beyond the exchange, which fixes only the net composition. A structure didn't count if a molecule had come off, if two like added atoms had bonded, if one lay among the held atoms, or if it stood over 6 Å above the starting top. DFT calculated 15 of them and relaxed 9, with PET-MAD-S choosing the optimiser's steps. The lowest in this cell needn't be the real surface's form, nor one that it can reach.", "known_errors": "This surface's values haven't been checked against measurements. On elemental metals, r²SCAN+rVV10 overbound 14 measured adatoms by a mean 12% of their bonds (0.41 eV), and RPBE erred by 5%. Against nine measured enthalpies of reactions among main-group gases, the bare electronic energies were off by a mean 2% (0.16 eV) in r²SCAN+rVV10, 8% in RPBE, 5% in rev-vdW-DF2 and 2% in HSE06. Against four of tungsten's fluorides, which also lack spin–orbit coupling, r²SCAN+rVV10 overbound by a mean 7% (0.9 eV). Removal energies haven't been checked against measurements, and aren't etch rates. They can jump by several eV between coverages, with how well the hole heals. Of about 1,600 whose remaining atoms another calculation also reached, a fifth were over 10% lower with the rest in its lowest known form. RPBE's removal energies can be far below the others'. In one test each on Si, TiN and HfO₂, relaxing the slabs in RPBE at its own volume raised them by 1, 5 and 19% (up to 0.65 eV), which closed under a fifth of that difference. A second search, twice as hard and from another seed, ended over 0.05 eV a cell above or below the first in 3 of 78 plain overlayers, and in 33 of 76 rebuilt layers. Those 33 differed by a median 3% of the mean reaction energy (0.04 eV), and four by over 10%. On the same structures and one k-point, VASP differed from our DFT code by a mean 0.7% in both 173 reaction energies (0.01 eV) and 100 removal energies (0.03 eV).", "lowest_structure_in_r²SCAN+rVV10": "The added atoms lie on the surface, and break none of its back bonds.", "reaction_energies_eV (negative is downhill)": [{"reaction": "O(surface) + 2 HF(g) → 2 F(surface) + H₂O(g)", "mean_from_the_starting_surface": {"r²SCAN+rVV10": -1.55, "RPBE": -1.04, "rev-vdW-DF2": -1.3, "HSE06": -1.33}, "methods_on_its_sign": "they agree"}, {"reaction": "O(surface) + F₂(g) → 2 F(surface) + 1/2 O₂(g)", "mean_from_the_starting_surface": {"r²SCAN+rVV10": -4.69, "RPBE": -4.07, "rev-vdW-DF2": -4.3, "HSE06": -4.53}, "methods_on_its_sign": "they agree"}], "the_modified_layer": {"about": "All in r²SCAN+rVV10, as means over each group. For the surface's own atoms, two numbers are the values before and after the modification. Bonds are judged by distance. A back bond joins two of the starting surface's atoms, other than H and terminal groups, and counts as broken once it's 25% longer or another atom has gone into it. ICOHP (more negative for a stronger covalent bond, and not a bond energy) and the bond order ICOBI come from our DFT code's own, still provisional projection, and compare only between bonds of the same elements. Bader's charges are left out where their basins are in doubt. Löwdin's depend on the projection, and show only trends.", "added_atoms": [{"atoms": "1 F, bonded to 2 Ti", "height_over_those_Å": 1.15, "Bader_charge_e": -0.71, "Löwdin_charge_e": -0.47, "F–Ti": {"length_Å": 1.99, "range_Å": [1.95, 2.03], "ICOHP_eV": -3.22, "ICOBI": 0.39}}, {"atoms": "1 F, bonded to 1 Ti", "height_over_those_Å": 1.72, "Bader_charge_e": -0.6, "Löwdin_charge_e": -0.38, "F–Ti": {"length_Å": 1.765, "ICOHP_eV": -6.18, "ICOBI": 0.93}}], "lowest_and_highest_added_atom_over_the_starting_top_Å": [0.07, 1.12], "mean_distance_to_the_nearest_like_added_atom_Å": {"F": 2.54}, "the_surface's_atoms": [{"atoms": "1 Ti, bonded to 1 F of the added atoms", "rise_Å": -0.15, "Bader_charge_e": [2.33, 2.38], "change_of_Löwdin_charge_e": 0.04, "back_bonds_an_atom": {"before": 6.0, "kept": 5.0, "lost_in_the_exchange": 1.0}, "kept_back_bonds": {"to": "O", "length_Å": [1.999, 1.941], "ICOHP_eV": [-3.76, -4.34], "ICOBI": [0.544, 0.649]}}, {"atoms": "1 Ti, bonded to 2 F of the added atoms", "rise_Å": 0.28, "Bader_charge_e": [2.29, 2.42], "change_of_Löwdin_charge_e": 0.11, "back_bonds_an_atom": {"before": 5.0, "kept": 4.0, "lost_in_the_exchange": 1.0}, "kept_back_bonds": {"to": "O", "length_Å": [1.935, 1.968], "ICOHP_eV": [-4.47, -3.99], "ICOBI": [0.684, 0.594]}}], "broken_back_bonds_in_the_cell": 0}, "levels_eV": {"about": "The edges are the highest filled and lowest empty levels on the mesh, from the vacuum over the top face. The whole slab's are often states of its untreated back. They are a thin slab's, which may be surface states, and aren't the bulk's ionisation energy or electron affinity.", "edges": {"r²SCAN+rVV10": {"before": {"whole_slab": [-7.74, -5.0]}, "after": {"whole_slab": [-8.11, -5.37]}}, "HSE06": {"before": {"whole_slab": [-8.47, -4.59]}, "after": {"whole_slab": [-8.87, -4.99]}}}, "rise_of_the_vacuum_level_over_the_held_atoms'_potential": {"r²SCAN+rVV10": 0.38, "RPBE": 0.37, "rev-vdW-DF2": 0.36, "HSE06": 0.41}}, "other_structures": {"others_that_r²SCAN+rVV10_relaxed_to_within_0.01_to_0.2_eV_a_cell": 2, "some_with_other_sites_or_bonds (which needn't be the next lowest)": [{"r²SCAN+rVV10_energy_above_this_one_eV_a_cell": 0.14, "added_atoms": "1 F bonded to 1 Ti; 1 F bonded to 3 Ti, with at least one of those over 0.6 Å above it. Broken bonds of the surface's own: 0."}]}, "structure": {"about": "Relaxed in r²SCAN+rVV10, in Cartesian Å, and without its 102 deepest atoms.", "cell": [[11.325, 0.0, 0.0], [0.0, 10.247, 0.0], [0.0, 0.0, 32.0]], "added": ["F 1.89 0.46 15.92", "F 1.89 2.77 14.87"], "others": ["O 5.66 2.64 14.80", "O 9.44 2.64 14.80", "O 7.55 7.75 14.80", "O 11.31 7.79 14.77", "O 3.78 7.79 14.77", "Ti 1.89 0.86 14.20", "O 7.55 0.50 14.17", "O 9.44 5.66 14.14", "O 5.66 5.66 14.14", "O 1.89 5.69 14.11", "O 11.28 0.55 14.06", "O 3.82 0.55 14.06", "Ti 3.77 6.18 13.93", "Ti 0.00 6.18 13.93", "Ti 7.55 6.15 13.92", "Ti 5.68 1.04 13.92", "Ti 9.41 1.04 13.92", "O 0.01 4.20 13.42", "O 3.77 4.20 13.42", "O 7.55 4.20 13.40", "Ti 5.66 3.82 13.40", "Ti 9.44 3.82 13.40", "O 1.89 9.38 13.39", "Ti 7.55 8.92 13.39", "O 9.42 9.31 13.36", "O 5.67 9.31 13.36", "Ti 3.81 8.95 13.35", "Ti 11.29 8.95 13.35", "Ti 1.89 3.86 13.24", "O 1.89 2.05 12.54", "O 5.72 1.99 12.42", "O 9.38 1.99 12.42", "O 7.55 7.10 12.42", "O 3.77 7.10 12.41", "O 11.32 7.10 12.41", "O 1.89 4.26 11.39", "O 5.65 4.23 11.35", "O 9.45 4.23 11.35", "O 7.55 9.35 11.34", "O 3.78 9.34 11.33", "O 11.32 9.34 11.33"]}, "second_search": {"method": "A random sample of series was searched again, twice as hard and from another seed, with the same DFT. The rest of this record is the first search's.", "lowest_structure_in_r²SCAN+rVV10": "The added atoms lie on the surface, and break none of its back bonds.", "mean_energy_of O(surface) + 2 HF(g) → 2 F(surface) + H₂O(g), eV": {"r²SCAN+rVV10": -1.55, "RPBE": -1.04, "rev-vdW-DF2": -1.3}, "rise_of_the_vacuum_level_eV": {"r²SCAN+rVV10": 0.38, "RPBE": 0.37, "rev-vdW-DF2": 0.36}}, "run_times": ["r²SCAN+rVV10 relaxation of the starting surface in our DFT code, with other functionals' single points (144 atoms): 764 s on 16 vCPUs (AMD EPYC).", "r²SCAN+rVV10 relaxations of a gas in our DFT code, with other functionals' single points, 4 runs (2 to 3 atoms): 143 to 1,851 s each on 8 vCPUs (AMD EPYC).", "relaxations with the treatment undone, on the learned potential PET-MAD-S (1.6): 328 s on 16 vCPUs (AMD EPYC).", "HSE06 single points in our DFT code, from r²SCAN+rVV10's states (144 atoms): 64 s on one H100.", "basin hopping on the learned potentials PET-MAD-XS and PET-MAD-S (1.6), 4 runs (145 atoms): 1,518 to 2,585 s each on 16 vCPUs (AMD EPYC, Intel Xeon).", "r²SCAN+rVV10 relaxations of a coverage's candidates in our DFT code, with other functionals' single points, 2 runs (145 atoms): 2,073 to 2,235 s each on 16 vCPUs (AMD EPYC).", "relaxations with a learned potential, and not DFT (145 atoms): 2 s on one shared H100.", "a look for atoms to remove, on the learned potential PET-MAD-S (1.6): 1 s on 16 vCPUs (AMD EPYC).", "HSE06 single points in our DFT code, from r²SCAN+rVV10's states (145 atoms): 58 s on one H200."]}